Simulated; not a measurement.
{"formula": "HgSnS", "space_group": "P2_1/m", "property": "lattice thermal conductivity", "of": {"temperature_K": 300}, "method": {"name": "the phonons' Boltzmann equation by relaxation times, with three-phonon and isotope scattering but none by electrons, and wave-like tunnelling between branches, on forces from r²SCAN+rVV10", "program": "The DFT code and phono3py 4.13, with our own scripts for the force constants", "known_error": "In our tests near 300 K, some in PBEsol, crystals that were too anharmonic for this method or had imaginary modes came out at 0.3 to 4 times the measured value."}, "notes": ["The crystal is taken as perfectly ordered, and any mixing of its elements on one kind of site, as in a solid solution, would usually lower the conductivity, and greatly if their masses differ widely.", "The supercells' electrons are smeared by 0.2 eV, which weakens any anomaly that comes from the Fermi surface.", "Wavevectors q are in the reciprocal axes of the conventional cell.", "The values leave out spin–orbit coupling."], "caution": "Some of these results are doubtful; see the notes after them.", "values": {"conductivity_W_per_m_K": null}, "structure": {"cell": {"a": 6.29, "b": 3.923, "c": 7.184, "beta": 112.18}, "sites": [["Hg", "2e", 0.072, 0.25, 0.3725], ["Sn", "2e", 0.2454, 0.25, 0.005], ["S", "2e", 0.5005, 0.25, 0.7837]], "relaxed_in": "r²SCAN+rVV10", "starting_structure": "a calculated one from the Alexandria database"}, "ground_state": {"method": "r²SCAN+rVV10", "program": "dft", "energy_above_hull_meV_per_atom": 92, "magnetic_order": "none"}, "notes_on_the_results": {"notes": ["The conductivity isn't settled, since the fitted force constants give imaginary phonons, among them one of 5i cm⁻¹ at q = (1/6, 1/4, −5/12) (in the Brillouin zone of P2_1/m), with 83% of its kinetic energy on Hg and 13% on Sn, which may be the fit's error or a real instability.", "With the imaginary modes simply left out, phono3py gives 0.39 W/(m K) at 300 K, as a mean over directions, with principal values from 0.29 to 0.55. That is by relaxation times and tunnelling, and without four-phonon scattering. It may be far off, and counts as no value. In our test in DFT, five real crystals with modes of up to 110i cm⁻¹ came out at 0.3 to 1.9 times their measured conductivities.", "In r²SCAN+rVV10 the crystal has no gap, or one of under 0.1 eV. Heat that electrons carry, which is most of a good metal's, is left out, and so is their scattering of phonons. In our test, InAs, InSb and black phosphorus, whose calculated gaps are under 0.1 eV, came within 13% of their measured conductivities. Cu, TiC and θ-TaN came within 15% of the lattice's part in published calculations that have that scattering, but W was 4 times as high. Al was about 2 to 3.5 times as high as published even without it. TiN, HfN, TaC and NbC, which were checked for their high values, were 4 to 9 times as high as published lattice parts.", "A separate calculation of its harmonic spectrum, by frozen waves, found no imaginary mode at its own wavevectors.", "The remaining notes are on the crystal's structure and ground state.", "The ground state's bands, in r²SCAN+rVV10, touch or overlap only slightly, and that functional can close a real gap."]}, "run_times": {"this_property": ["Drawing of randomly displaced supercells: 1 s on 4 vCPUs (AMD EPYC).", "r²SCAN+rVV10 single point, 248 runs: from 10 s (18 atoms, 36 k-points) to 55 s (30 atoms, 42 k-points) on 16 vCPUs, summing to 87 min.", "phono3py, harmonic phonons, after a fit of force constants to given forces (6 atoms, 1,881 q-points): 35 s on 16 vCPUs (Intel Xeon).", "phono3py, phonon Boltzmann transport by relaxation times with three-phonon scattering, after a fit of force constants to given forces (6 atoms, 1,881 q-points): 4.7 min on 16 vCPUs (Intel Xeon).", "Together these used 25 vCPU-hours."]}}